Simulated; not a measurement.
{"material": "LaIn₀.₇₅Lu₀.₂₅O₃/SrZrO₃ on LaIn₀.₇₅Lu₀.₂₅O₃(001)", "family": "junctions of perovskite oxides", "design": {"substrate": "LaIn0.75Lu0.25O3", "face": "001", "first": "LaIn0.75Lu0.25O3", "second": "SrZrO3"}, "junction": "LaIn₀.₇₅Lu₀.₂₅O₃/SrZrO₃ on LaIn₀.₇₅Lu₀.₂₅O₃(001)", "structure": "perovskite", "substrate": "LaIn₀.₇₅Lu₀.₂₅O₃", "face": "(001)", "method": {"program": "dft", "version": "0.2.0 for most permittivities and relaxations of superlattices", "settings": "PAW at 520 eV. Each layer is relaxed in r²SCAN as a strained bulk crystal. Its band edges are those of a dielectric-dependent hybrid, which is PBE0 with its share of exact exchange set once to the inverse of the layer's electronic permittivity in r²SCAN. r²SCAN adds the shifts from a finer k-mesh and from spin–orbit coupling. The potentials at the atoms of an r²SCAN superlattice line up the two layers, whose middles are held while the interfaces relax, and the barriers are the mean of its two interfaces'."}, "check_against_measurements": {"summary": "The barrier for holes was compared with five measured junctions (Schafranek et al., 2011; Treske et al., 2015; Baniecki et al., 2017; Kim et al., 2019; Hoffmann et al., 2026), which are too few for a verdict. Two of the five are photoemission values that their authors think 0.3 and 0.4 eV too small, and two more junctions were left out since laboratories disagree. Its mean error was 0.58 eV in a value, more than the measured values' mean size of 0.34 eV, and 0.43 eV in a change between two junctions, which beats predicting no change (0.73 eV) only through one of the five. Two barriers calculated as 1.1 eV were measured as 0.16 and 0.30 eV, and one calculated as −0.54 eV as 0.15 eV. HSE06, which hadn't been chosen beforehand, did better on the same five, with 0.37 eV in a value and 0.16 eV in a change. The barrier for electrons did worse than predicting no change, with a mean error of 1.2 eV on six junctions, whose values were derived from valence offsets and gaps, or from tunnelling fits that their authors call underestimates (Kim et al., 2017 and 2019; Cho et al., 2021). Alloys and the gaps are unchecked.", "properties": {"barrier for holes": {"bar": "missed, with too few cases, an error in a change of 0.43 eV, against a bar of 0.35 and 0.73 for predicting no change, and an error in a value of 0.58 eV, against a bar of 0.17", "least_change_taken_as_resolved": "0.75 eV"}}, "failed": {"barrier for electrons": "an error in a change of 0.83 eV, against a bar of 0.13 and 0.27 for predicting no change"}}, "warnings": "An alloy is one small ordered cell, the interfaces are undoped, and the atoms don't vibrate. Whether a layer could be grown, or would relax its strain, separate or take another structure, is untested. Each bulk layer keeps a centre of inversion, so a ferroelectric is calculated unpolarised. The superlattice's free planes can polarise. In five junctions with a titanate, barring their moves in the plane changed the r²SCAN line-up by up to 0.05 eV. Relaxed in the DFT code's r²SCAN, eleven alloys' lattice constants lay from 0.1% below to 0.8% above the interpolated ones, so an alloy's strains can be out by that much. Two B cations in equal amounts are in rock-salt order, whose gap may be far from a random alloy's. The layers share an AO plane at one interface and a BO₂ plane at the other, and the barriers are the mean of the two. Those planes leave no charge even where the cations' valences differ, so any electron gas is left out.", "definitions": "The barrier for electrons is the second layer's conduction edge less the first's, and that for holes is the first's valence edge less the second's. Of the four methods, the last is the result, and the only one that the check against measurements speaks of. The substrate only sets the lattice in the plane. Strain is positive under tension, against a lattice that in an alloy is interpolated linearly between calculated ones.", "barriers_from_the_first_layer_into_the_second_eV": {"r²SCAN": {"electrons": -0.103, "holes": 0.651}, "HSE06": {"electrons": -0.013, "holes": 0.516}, "dielectric-dependent hybrid": {"electrons": 0.048, "holes": 0.596}, "that hybrid with spin–orbit coupling": {"electrons": 0.035, "holes": 0.726}}, "calculated_alignment": "between straddling and staggered, as one barrier is under 0.1 eV", "layers": [{"material": "LaIn₀.₇₅Lu₀.₂₅O₃", "is_an_ordered_model_of_an_alloy": true, "strains_along_the_cell_vectors_in_the_plane_percent": [0.0, 0.0], "principal_strains_in_the_plane_percent": [0.0, 0.0], "strain_along_the_growth_percent": 0.02, "mean_bonds_A": {"In–O": 2.175, "Lu–O": 2.194}, "warning": "The spin–orbit shift of a valence edge with Lu 4f in it is r²SCAN's, and is too large. In LaLuO₃ the DFT code gives 0.21 eV in r²SCAN, and 0.04 eV in the hybrid itself.", "mean_B_O_B_angles_degrees": {"in the plane": 144.8, "across the plane": 141.8}, "electronic_permittivity_r2scan": 4.44, "share_of_exact_exchange": 0.225, "orbitals_of_the_edges_r2scan": {"valence": {"O 2p": 0.775, "In 4d": 0.015, "Lu 4f": 0.175, "La 5p": 0.013, "La 5d": 0.011}, "conduction": {"O 2s": 0.234, "O 2p": 0.147, "In 5s": 0.299, "Lu 6s": 0.024, "La 5s": 0.021, "La 6s": 0.231, "La 5d": 0.01, "La 4f": 0.026}}, "gap_eV": {"r²SCAN": 3.72, "HSE06": 4.784, "dielectric-dependent hybrid": 5.273, "that hybrid with spin–orbit coupling": 5.146}, "structure_before_relaxing_A": {"symbols": ["O", "O", "O", "O", "O", "O", "O", "O", "O", "O", "O", "O", "In", "In", "In", "Lu", "La", "La", "La", "La"], "cell": [[5.858, 0.0, 0.0], [0.0, 5.858, 0.0], [0.0, 0.0, 8.284]], "positions": [[1.31805, 1.61095, -0.207112], [4.24705, 1.31805, 0.207112], [1.61095, 4.53995, -0.207112], [4.53995, 4.24705, 0.207112], [0.292884, 0.0, 2.071], [2.636116, 2.929, 2.071], [1.31805, 1.61095, 4.349112], [4.24705, 1.31805, 3.934888], [1.61095, 4.53995, 4.349112], [4.53995, 4.24705, 3.934888], [-0.292884, 0.0, 6.213], [3.221884, 2.929, 6.213], [0.0, 0.0, 0.0], [2.929, 2.929, 0.0], [0.0, 0.0, 4.142], [2.929, 2.929, 4.142], [2.929, 0.0, 2.071], [0.0, 2.929, 2.071], [2.929, 0.0, 6.213], [0.0, 2.929, 6.213]]}, "structure_after_relaxing_A": {"symbols": ["O", "O", "O", "O", "O", "O", "O", "O", "O", "O", "O", "O", "In", "In", "In", "Lu", "La", "La", "La", "La"], "cell": [[5.858, 0.0, 0.0], [0.0, 5.858, 0.0], [-0.022437, -0.036138, 8.285703]], "positions": [[1.150099, 1.718889, 7.780635], [4.101402, 1.171287, 0.499367], [1.734161, 4.650575, 7.786336], [4.685464, 4.102973, 0.505068], [0.673861, 0.253557, 2.06323], [2.264202, 3.178268, 2.055032], [1.128582, 1.750583, 4.632541], [4.092057, 1.134697, 3.627723], [1.743505, 4.687165, 4.65798], [4.706981, 4.071279, 3.653161], [5.161702, -0.289695, 6.222472], [3.57136, 2.643594, 6.23067], [0.0, -0.0, -0.0], [2.929, 2.929, 0.0], [-0.011219, -0.018069, 4.142851], [2.917781, 2.910931, 4.142851], [3.006113, -0.27474, 2.045193], [-0.070426, 2.640084, 2.062292], [2.82945, 0.238602, 6.24051], [0.047989, 3.181778, 6.223411]]}}, {"material": "SrZrO₃", "is_an_ordered_model_of_an_alloy": false, "strains_along_the_cell_vectors_in_the_plane_percent": [0.79, 0.79], "principal_strains_in_the_plane_percent": [0.79, 0.79], "strain_along_the_growth_percent": -0.61, "mean_bonds_A": {"Zr–O": 2.107}, "mean_B_O_B_angles_degrees": {"in the plane": 157.2, "across the plane": 154.6}, "electronic_permittivity_r2scan": 4.25, "share_of_exact_exchange": 0.236, "orbitals_of_the_edges_r2scan": {"valence": {"O 2p": 0.988}, "conduction": {"O 2p": 0.022, "Zr 4d": 0.978}}, "gap_eV": {"r²SCAN": 4.268, "HSE06": 5.287, "dielectric-dependent hybrid": 5.917, "that hybrid with spin–orbit coupling": 5.907}, "structure_before_relaxing_A": {"symbols": ["O", "O", "O", "O", "O", "O", "O", "O", "O", "O", "O", "O", "Zr", "Zr", "Zr", "Zr", "Sr", "Sr", "Sr", "Sr"], "cell": [[5.858, 0.0, 0.0], [0.0, 5.858, 0.0], [0.0, 0.0, 8.18121]], "positions": [[1.31805, 1.61095, -0.204516], [4.24705, 1.31805, 0.204516], [1.61095, 4.53995, -0.204516], [4.53995, 4.24705, 0.204516], [0.292921, 0.0, 2.045303], [2.636079, 2.929, 2.045303], [1.31805, 1.61095, 4.295121], [4.24705, 1.31805, 3.88609], [1.61095, 4.53995, 4.295121], [4.53995, 4.24705, 3.88609], [-0.292921, 0.0, 6.135908], [3.221921, 2.929, 6.135908], [0.0, 0.0, 0.0], [2.929, 2.929, 0.0], [0.0, 0.0, 4.090605], [2.929, 2.929, 4.090605], [2.929, 0.0, 2.045303], [0.0, 2.929, 2.045303], [2.929, 0.0, 6.135908], [0.0, 2.929, 6.135908]]}, "structure_after_relaxing_A": {"symbols": ["O", "O", "O", "O", "O", "O", "O", "O", "O", "O", "O", "O", "Zr", "Zr", "Zr", "Zr", "Sr", "Sr", "Sr", "Sr"], "cell": [[5.858, 0.0, 0.0], [0.0, 5.858, 0.0], [0.0, 0.0, 8.170213]], "positions": [[1.279451, 1.651091, 7.844487], [4.208451, 1.277909, 0.325726], [1.649549, 4.580091, 7.844487], [4.578549, 4.206909, 0.325726], [0.447032, 0.106795, 2.042553], [2.481968, 3.035795, 2.042553], [1.279451, 1.651091, 4.410833], [4.208451, 1.277909, 3.75938], [1.649549, 4.580091, 4.410833], [4.578549, 4.206909, 3.75938], [5.410968, -0.106795, 6.12766], [3.376032, 2.822205, 6.12766], [0.0, 0.0, 0.0], [2.929, 2.929, 0.0], [0.0, 0.0, 4.085107], [2.929, 2.929, 4.085107], [2.966186, -0.166118, 2.042553], [-0.037186, 2.762882, 2.042553], [2.891814, 0.166118, 6.12766], [0.037186, 3.095118, 6.12766]]}}], "superlattice": {"thicknesses_A": {"LaIn₀.₇₅Lu₀.₂₅O₃": 22.8, "SrZrO₃": 26.6}, "atoms_held": [1, 3, 6, 8, 11, 14, 17, 20, 23, 26, 29, 31, 34, 36, 39, 42, 45, 48, 51, 53, 56, 59, 63, 66, 70, 73, 76, 79, 82, 85, 89, 92, 95, 98, 102, 105, 108, 111, 115, 118], "structure_before_relaxing_A": {"symbols": ["O", "O", "O", "O", "O", "O", "O", "O", "O", "O", "O", "O", "O", "O", "O", "O", "O", "O", "O", "O", "O", "O", "O", "O", "O", "O", "O", "O", "O", "O", "O", "O", "O", "In", "In", "In", "In", "In", "In", "In", "In", "Lu", "Lu", "Lu", "La", "La", "La", "La", "La", "La", "La", "La", "La", "La", "La", "O", "O", "O", "O", "O", "O", "O", "O", "O", "O", "O", "O", "O", "O", "O", "O", "O", "O", "O", "O", "O", "O", "O", "O", "O", "O", "O", "O", "O", "O", "O", "O", "O", "O", "O", "O", "O", "O", "O", "Zr", "Zr", "Zr", "Zr", "Zr", "Zr", "Zr", "Zr", "Zr", "Zr", "Zr", "Zr", "Zr", "Sr", "Sr", "Sr", "Sr", "Sr", "Sr", "Sr", "Sr", "Sr", "Sr", "Sr", "Sr", "Sr"], "cell": [[5.858, 0.0, 0.0], [0.0, 5.858, 0.0], [-0.061702, -0.09938, 49.338876]], "positions": [[1.110834, 1.655647, 48.833808], [1.150099, 1.718889, 7.780635], [1.127662, 1.682751, 16.066338], [4.078965, 1.135149, 8.78507], [4.056528, 1.099011, 17.070773], [1.694896, 4.587334, 48.839509], [1.734161, 4.650575, 7.786336], [1.711724, 4.614437, 16.072039], [4.663027, 4.066835, 8.790771], [4.64059, 4.030697, 17.076474], [0.673861, 0.253557, 2.06323], [0.651424, 0.217419, 10.348933], [0.628987, 0.181281, 18.634636], [2.264202, 3.178268, 2.055032], [2.241765, 3.14213, 10.340735], [2.219328, 3.105992, 18.626438], [1.128582, 1.750583, 4.632541], [1.106145, 1.714445, 12.918244], [1.083708, 1.678307, 21.203947], [4.092057, 1.134697, 3.627723], [4.06962, 1.098559, 11.913426], [4.047183, 1.062421, 20.199129], [1.743505, 4.687165, 4.65798], [1.721068, 4.651027, 12.943683], [1.698631, 4.614889, 21.229386], [4.706981, 4.071279, 3.653161], [4.684544, 4.035141, 11.938864], [4.662107, 3.999003, 20.224567], [5.161702, 5.568305, 6.222472], [5.139265, 5.532167, 14.508175], [3.57136, 2.643594, 6.23067], [3.548923, 2.607456, 14.516373], [3.526486, 2.571318, 22.802076], [0.0, -0.0, 0.0], [5.835563, 5.821862, 8.285703], [5.813126, 5.785724, 16.571406], [2.906563, 2.892862, 8.285703], [2.884126, 2.856724, 16.571406], [5.846781, 5.839931, 4.142851], [5.824344, 5.803793, 12.428554], [5.801907, 5.767655, 20.714257], [2.917781, 2.910931, 4.142851], [2.895344, 2.874793, 12.428554], [2.872907, 2.838655, 20.714257], [3.006113, 5.58326, 2.045193], [2.983676, 5.547122, 10.330896], [2.961239, 5.510984, 18.616599], [5.787574, 2.640084, 2.062292], [5.765137, 2.603946, 10.347995], [5.7427, 2.567808, 18.633698], [2.82945, 0.238602, 6.24051], [2.807013, 0.202464, 14.526213], [0.047989, 3.181778, 6.223411], [0.025552, 3.14564, 14.509114], [0.003115, 3.109502, 22.794817], [1.217749, 1.551712, 24.50251], [1.217749, 1.551712, 32.672723], [1.217749, 1.551712, 40.842936], [4.146749, 1.17853, 25.153962], [4.146749, 1.17853, 33.324175], [4.146749, 1.17853, 41.494388], [4.208451, 1.277909, 0.325726], [1.587847, 4.480712, 24.50251], [1.587847, 4.480712, 32.672723], [1.587847, 4.480712, 40.842936], [4.516847, 4.107529, 25.153962], [4.516847, 4.107529, 33.324175], [4.516847, 4.107529, 41.494388], [4.578549, 4.206909, 0.325726], [0.38533, 0.007415, 26.870789], [0.38533, 0.007415, 35.041002], [0.38533, 0.007415, 43.211215], [2.420266, 2.936415, 26.870789], [2.420266, 2.936415, 35.041002], [2.420266, 2.936415, 43.211215], [1.217749, 1.551712, 29.239069], [1.217749, 1.551712, 37.409282], [1.217749, 1.551712, 45.579495], [4.146749, 1.17853, 28.587616], [4.146749, 1.17853, 36.757829], [4.146749, 1.17853, 44.928042], [1.587847, 4.480712, 29.239069], [1.587847, 4.480712, 37.409282], [1.587847, 4.480712, 45.579495], [4.516847, 4.107529, 28.587616], [4.516847, 4.107529, 36.757829], [4.516847, 4.107529, 44.928042], [5.349266, 5.651825, 22.785683], [5.349266, 5.651826, 30.955896], [5.349266, 5.651826, 39.126109], [5.349266, 5.651825, 47.296322], [3.31433, 2.722826, 30.955896], [3.31433, 2.722826, 39.126109], [3.31433, 2.722826, 47.296322], [5.796298, 5.75862, 24.828236], [5.796298, 5.75862, 32.998449], [5.796298, 5.75862, 41.168662], [2.867298, 2.82962, 24.828236], [2.867298, 2.82962, 32.998449], [2.867298, 2.82962, 41.168662], [2.929, 2.929, -0.0], [5.796298, 5.75862, 28.913343], [5.796298, 5.75862, 37.083556], [5.796298, 5.75862, 45.253769], [2.867298, 2.82962, 28.913343], [2.867298, 2.82962, 37.083556], [2.867298, 2.82962, 45.253769], [2.904484, 5.592502, 26.870789], [2.904484, 5.592502, 35.041002], [2.904484, 5.592502, 43.211215], [5.759112, 2.663502, 26.870789], [5.759112, 2.663502, 35.041002], [5.759112, 2.663502, 43.211215], [2.830112, 0.066738, 22.785683], [2.830112, 0.066738, 30.955896], [2.830112, 0.066738, 39.126109], [2.830112, 0.066738, 47.296322], [-0.024516, 2.995738, 30.955896], [-0.024516, 2.995738, 39.126109], [-0.024516, 2.995738, 47.296322]]}, "structure_after_relaxing_A": {"symbols": ["O", "O", "O", "O", "O", "O", "O", "O", "O", "O", "O", "O", "O", "O", "O", "O", "O", "O", "O", "O", "O", "O", "O", "O", "O", "O", "O", "O", "O", "O", "O", "O", "O", "In", "In", "In", "In", "In", "In", "In", "In", "Lu", "Lu", "Lu", "La", "La", "La", "La", "La", "La", "La", "La", "La", "La", "La", "O", "O", "O", "O", "O", "O", "O", "O", "O", "O", "O", "O", "O", "O", "O", "O", "O", "O", "O", "O", "O", "O", "O", "O", "O", "O", "O", "O", "O", "O", "O", "O", "O", "O", "O", "O", "O", "O", "O", "Zr", "Zr", "Zr", "Zr", "Zr", "Zr", "Zr", "Zr", "Zr", "Zr", "Zr", "Zr", "Zr", "Sr", "Sr", "Sr", "Sr", "Sr", "Sr", "Sr", "Sr", "Sr", "Sr", "Sr", "Sr", "Sr"], "cell": [[5.858, 0.0, 0.0], [0.0, 5.858, 0.0], [-0.061702, -0.09938, 49.338876]], "positions": [[1.148558, 1.690492, 49.046485], [1.150099, 1.718889, 7.780635], [1.128453, 1.680006, 16.056704], [4.078965, 1.135149, 8.78507], [4.051498, 1.09276, 17.071235], [1.747905, 4.570375, 49.022766], [1.734161, 4.650575, 7.786336], [1.710734, 4.612169, 16.067395], [4.663027, 4.066835, 8.790771], [4.640035, 4.02938, 17.086545], [0.649618, 0.232379, 2.083612], [0.651424, 0.217419, 10.348933], [0.625228, 0.180102, 18.623313], [2.30937, 3.148323, 2.039457], [2.241765, 3.14213, 10.340735], [2.221292, 3.097427, 18.617331], [1.128616, 1.759118, 4.624001], [1.106145, 1.714445, 12.918244], [1.031189, 1.694842, 21.14855], [4.093386, 1.144861, 3.620185], [4.06962, 1.098559, 11.913426], [4.035831, 1.047818, 20.208889], [1.748315, 4.694756, 4.651781], [1.721068, 4.651027, 12.943683], [1.599357, 4.522919, 21.203063], [4.708207, 4.073732, 3.64631], [4.684544, 4.035141, 11.938864], [4.636096, 3.989026, 20.265295], [5.159559, 5.567969, 6.222401], [5.139265, 5.532167, 14.508175], [3.57484, 2.642524, 6.23099], [3.548923, 2.607456, 14.516373], [3.466408, 2.689379, 22.838123], [0.023944, -0.014571, 0.002386], [5.835563, 5.821862, 8.285703], [5.810946, 5.786288, 16.569009], [2.906563, 2.892862, 8.285703], [2.884342, 2.853312, 16.569927], [5.839847, 5.842171, 4.147773], [5.824344, 5.803793, 12.428554], [5.799539, 5.763097, 20.700654], [2.926607, 2.921653, 4.147249], [2.895344, 2.874793, 12.428554], [2.844906, 2.817316, 20.70939], [2.990995, 5.61647, 2.033559], [2.983676, 5.547122, 10.330896], [2.954665, 5.503517, 18.616565], [5.795649, 2.638662, 2.052196], [5.765137, 2.603946, 10.347995], [5.74113, 2.56914, 18.651346], [2.827555, 0.241048, 6.241716], [2.807013, 0.202464, 14.526213], [0.051197, 3.181484, 6.222739], [0.025552, 3.14564, 14.509114], [0.001335, 3.11648, 22.70174], [1.164589, 1.608648, 24.425808], [1.217749, 1.551712, 32.672723], [1.218467, 1.549466, 40.83991], [4.12056, 1.181198, 25.215893], [4.146749, 1.17853, 33.324175], [4.145969, 1.178742, 41.492799], [4.129709, 1.268945, 0.493836], [1.547878, 4.467216, 24.458766], [1.587847, 4.480712, 32.672723], [1.586291, 4.47829, 40.842983], [4.504769, 4.116827, 25.197549], [4.516847, 4.107529, 33.324175], [4.513705, 4.10708, 41.494416], [4.599842, 4.127189, 0.495214], [0.402125, 0.027515, 26.866409], [0.38533, 0.007415, 35.041002], [0.382981, 0.00854, 43.212959], [2.40516, 2.939218, 26.871402], [2.420266, 2.936415, 35.041002], [2.416896, 2.929438, 43.211593], [1.221205, 1.554437, 29.245832], [1.217749, 1.551712, 37.409282], [1.215307, 1.557704, 45.587064], [4.151918, 1.189864, 28.591908], [4.146749, 1.17853, 36.757829], [4.142834, 1.182198, 44.921027], [1.585911, 4.485019, 29.237101], [1.587847, 4.480712, 37.409282], [1.591168, 4.480329, 45.574434], [4.509638, 4.121173, 28.585004], [4.516847, 4.107529, 36.757829], [4.50913, 4.107497, 44.919234], [5.256528, 5.564551, 22.837933], [5.350948, 5.6542, 30.953915], [5.349266, 5.651826, 39.126109], [5.320319, 5.614105, 47.277092], [3.314436, 2.72886, 30.95535], [3.31433, 2.722826, 39.126109], [3.333877, 2.699077, 47.308373], [5.758701, 5.795678, 24.820953], [5.796298, 5.75862, 32.998449], [5.795971, 5.75752, 41.174966], [2.882387, 2.846661, 24.82865], [2.867298, 2.82962, 32.998449], [2.866179, 2.828052, 41.167789], [2.884697, 2.932537, -0.020649], [5.798156, 5.765355, 28.91119], [5.796298, 5.75862, 37.083556], [5.787489, 5.764658, 45.271478], [2.864372, 2.83167, 28.914745], [2.867298, 2.82962, 37.083556], [2.865895, 2.833465, 45.246368], [2.900513, 5.59121, 26.903994], [2.904484, 5.592502, 35.041002], [2.900625, 5.592555, 43.209582], [5.755242, 2.677863, 26.884635], [5.759112, 2.663502, 35.041002], [5.756175, 2.661824, 43.211722], [2.791944, 0.110107, 22.75276], [2.831471, 0.067176, 30.96158], [2.830112, 0.066738, 39.126109], [2.833053, 0.081597, 47.26416], [-0.025398, 2.998582, 30.961324], [-0.024516, 2.995738, 39.126109], [-0.029089, 3.031666, 47.281723]]}}, "run_times": ["r²SCAN relaxation of a strained layer in the DFT code, 4 runs (20 atoms): 40 to 136 s each on 16 vCPUs (Intel Xeon).", "r²SCAN bands and permittivity of a strained layer in the DFT code, 2 runs (20 atoms): 98 to 119 s each on 16 vCPUs (AMD EPYC, Intel Xeon).", "r²SCAN, HSE06, dielectric-dependent hybrid and spin–orbit levels of a strained layer in the DFT code, 2 runs (20 atoms): 195 to 427 s each on 16 vCPUs (Intel Xeon).", "r²SCAN relaxation of the superlattice (120 atoms): 343 s on 16 vCPUs (Intel Xeon)."]}